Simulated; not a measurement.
{"formula": "LaMgRu2Ge2", "space_group": "P4mm", "property": "plasma frequency and Fermi velocity", "method": {"name": "r²SCAN", "program": "The DFT code and BoltzTraP2 26.3.1", "known_error": "In our tests on 28 metals, its plasma frequencies missed the measured ones by 13% in the median and were mostly too high, most of all in the magnets Fe and FeSn, at 1.7 and 2.6 times the measured."}, "notes": ["BoltzTraP2 interpolated the bands from 168 irreducible k-points. The sums over the Fermi surface are at 300 K, without spin–orbit coupling. The plasma frequency is Drude's, unscreened. All electrons are taken to have one mean free path λ, which isn't calculated. Correlations that make electrons heavier are left out."], "structure": {"cell": {"a": 4.303, "c": 6.468}, "sites": [["La", "1a", 0, 0, 0], ["Mg", "1b", 0.5, 0.5, 0.3731], ["Ru", "2c", 0.5, 0, 0.6583], ["Ge", "1a", 0, 0, 0.4784], ["Ge", "1b", 0.5, 0.5, 0.8591]], "relaxed_in": "r²SCAN", "starting_structure": "a calculated one from the Open Quantum Materials Database"}, "values": {"plasma_frequency_eV": 2.89, "rms_fermi_velocity_1e5_m_per_s": 4.11, "resistivity_times_mean_free_path_1e-16_ohm_m2": 26.0, "lowest_plasma_frequency_eV": 2.53, "highest_plasma_frequency_eV": 3.06, "resistivity_times_mean_free_path_along_best_axis_1e-16_ohm_m2": 22.5, "resistivity_times_mean_free_path_along_worst_axis_1e-16_ohm_m2": 37.6}, "ground_state": {"method": "r²SCAN", "program": "dft", "energy_above_hull_meV_per_atom": 47, "magnetic_order": "none"}, "notes_on_the_results": {"notes": ["The plasma frequency is 3.06 eV in the ab plane and 2.53 along c, with a root mean square of 2.89. On their own k-mesh, these sums have 0.38 states per eV and atom at the Fermi level.", "The resistivity times λ is 22.5 × 10⁻¹⁶ Ω m² in the ab plane and 37.6 along c, with a harmonic mean of 26.0."]}, "run_times": {"this_property": ["r²SCAN single point with band energies, 2 runs (6 atoms, 384 k-points): 15 s (bands at 75 k-points) and 17 s (bands at 168 k-points) on 4 vCPUs (AMD EPYC).", "r²SCAN single point with band energies (6 atoms, 384 k-points, bands at 320 k-points): 11 s on 16 vCPUs (AMD EPYC).", "BoltzTraP2, band interpolation and Boltzmann transport, 2 runs (6 atoms, 5 bands): 4 s (75 irreducible k-points) and 5 s (168 irreducible k-points) on 4 vCPUs (AMD EPYC).", "Together these used 5.7 vCPU-minutes."]}}